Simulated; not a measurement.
{"formula": "La2CoGaSb", "space_group": "P4/mmm", "property": "relaxed structure and formation energy", "method": {"name": "r²SCAN+rVV10", "program": "dft"}, "notes": ["A learned potential took the relaxation's first steps, and DFT finished it. No distortion of lower symmetry was looked for, except any that an order of spins or orbitals brings, so the crystal may be unstable against one.", "The values with spin–orbit coupling rest on a further run, with no atom moved. All the others leave it out.", "The hull is built from a list of measured and predicted phases of these elements, in the same method. Most of those were relaxed by a learned potential and then loosely by DFT, which in a few left the potential's cell as it was.", "In our tests the cohesive energies of 22 transition metals missed by 0.4 eV per atom on average, and a compound carries its elements' errors in proportion.", "The states at the Fermi level are averaged over about 0.1 eV.", "Our list of phases has no other structure of this formula, so none was compared.", "r²SCAN puts the magnetic metals Cr, Fe and Co too low in energy beside many of their compounds, so one that has been made can seem unstable, most of all where that element is among its competing phases. In our tests, the formation energies of CoSb, Co₂P, Zr₂Co, HfCo₂, FeGe, FeSi and Cr₃Si lay about 0.1 to 0.2 eV per atom above measured ones, but those of Pt's alloys with Cr or Fe (CrPt₃, FePt, FePt₃ and Fe₃Pt) lay about as far below."], "structure": {"cell": {"a": 5.247, "c": 4.575}, "sites": [["La", "2e", 0, 0.5, 0.5], ["Co", "1b", 0, 0, 0.5], ["Ga", "1a", 0, 0, 0], ["Sb", "1c", 0.5, 0.5, 0]], "relaxed_in": "r²SCAN+rVV10", "before_relaxation": {"source": "a calculated one from the Alexandria database", "space_group": "P4/mmm", "cell": {"a": 5.295, "c": 4.622}, "sites": [["La", "2e", 0, 0.5, 0.5], ["Co", "1b", 0, 0, 0.5], ["Ga", "1a", 0, 0, 0], ["Sb", "1c", 0.5, 0.5, 0]]}}, "values": {"formation_energy_eV_per_atom": -0.734, "energy_above_hull_meV_per_atom": 148, "cohesive_energy_eV_per_atom": 4.59, "band_gap_eV": 0.0, "states_at_fermi_level_per_eV_per_atom": 0.42, "unenhanced_sommerfeld_coefficient_mJ_per_K2_per_mol_of_atoms": 0.98, "density_g_per_cm3": 6.96, "volume_Å3_per_atom": 25.19, "magnetic_order": "none", "formation_energy_with_spin_orbit_eV_per_atom": -0.735, "band_gap_with_spin_orbit_eV": 0.0, "states_at_fermi_level_with_spin_orbit_per_eV_per_atom": 0.42, "dimensions_of_bonding": 3, "is_polar": false, "nearest_neighbours_Å": {"Co–Ga": 2.29, "La–Co": 2.62, "La–Sb": 3.48}, "neighbours": {"La": "2 Co at 2.62 Å (180° apart), 4 Ga at 3.48 Å, 4 Sb at 3.48 Å and 4 La at 3.71 Å", "Co": "2 Ga at 2.29 Å (180° apart) and 4 La at 2.62 Å", "Ga": "2 Co at 2.29 Å (180° apart)", "Sb": "8 La at 3.48 Å"}, "shortest_distances_of_other_pairs_Å": {"Ga–Sb": 3.71}, "lowest_mixture_of_other_formulas": [{"formula": "LaGa", "space_group": "Cmcm", "share_of_atoms": 0.4, "formation_energy_eV_per_atom": -0.687, "structure_is_from": "the Materials Project"}, {"formula": "LaSb", "space_group": "Fm-3m", "share_of_atoms": 0.4, "formation_energy_eV_per_atom": -1.52, "structure_is_from": "the Materials Project"}, {"formula": "Co", "share_of_atoms": 0.2}], "energy_above_that_mixture_meV_per_atom": 148}, "notes_on_the_results": {"notes": ["The formation energy is relative to double hcp La, ferromagnetic fcc Co (lower in r²SCAN+rVV10 than its usual form), α-Ga and rhombohedral Sb.", "No lower state came from starting with parallel spins."], "on_the_method": {"known_error": "On compounds with a large volume per atom in our tests, it missed measured formation enthalpies by 0.06 eV per atom and volumes by 1.7% on average. Its competing phases and elements may have used any of our builds. Put on one zero, their energies agreed within 0.13 meV per atom in nine of ten, but about one magnetic run in fifty ended in another state."}}, "run_times": {"relaxation_and_ground_state": ["The learned potential PET-OMat, first guess at the structure, which DFT may not use (5 atoms): 7 s on 4 vCPUs (Intel Xeon).", "r²SCAN+rVV10 single point, 5 runs (5 atoms): from 10 s (72 k-points, spin-polarised) to 21 s (686 k-points) on 4 vCPUs (Intel Xeon), summing to 73 s.", "r²SCAN+rVV10 relaxation (5 atoms, 288 k-points, 5 steps): 24 s on 4 vCPUs (Intel Xeon).", "r²SCAN+rVV10 single point with band energies (5 atoms, 360 k-points, bands at 183 k-points): 30 s on 4 vCPUs (Intel Xeon).", "r²SCAN+rVV10 single point with density of states (5 atoms, 224 k-points, 1,792-point k-mesh for the density of states): 18 s on 4 vCPUs (Intel Xeon).", "r²SCAN+rVV10+SOC single point with density of states (5 atoms, 224 k-points, 1,792-point k-mesh for the density of states): 22 s on 16 vCPUs (Intel Xeon).", "Together these used 16 vCPU-minutes."]}}